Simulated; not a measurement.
{"formula": "Y6C2AsSe3", "space_group": "C2/m", "property": "plasma frequency and Fermi velocity", "method": {"name": "r²SCAN", "program": "The DFT code and BoltzTraP2 26.3.1", "known_error": "In our tests on 28 metals, its plasma frequencies missed the measured ones by 13% in the median and were mostly too high, most of all in the magnets Fe and FeSn, at 1.7 and 2.6 times the measured."}, "notes": ["BoltzTraP2 interpolated the bands from 239 irreducible k-points. The sums over the Fermi surface are at 300 K, without spin–orbit coupling. The plasma frequency is Drude's, unscreened. All electrons are taken to have one mean free path λ, which isn't calculated. Correlations that make electrons heavier are left out."], "values": {"plasma_frequency_eV": 2.98, "rms_fermi_velocity_1e5_m_per_s": 6.45, "resistivity_times_mean_free_path_1e-16_ohm_m2": 36.6, "lowest_plasma_frequency_eV": 2.48, "highest_plasma_frequency_eV": 3.37, "resistivity_times_mean_free_path_along_best_axis_1e-16_ohm_m2": 29.3, "resistivity_times_mean_free_path_along_worst_axis_1e-16_ohm_m2": 51.6}, "structure": {"cell": {"a": 17.294, "b": 3.876, "c": 8.02, "beta": 104.98}, "sites": [["Y", "4i", 0.1696, 0, 0.1228], ["Y", "4i", 0.1787, 0, 0.5596], ["Y", "4i", 0.4806, 0, 0.7432], ["C", "4i", 0.33, 0, 0.6621], ["As", "2a", 0, 0, 0], ["Se", "2c", 0, 0, 0.5], ["Se", "4i", 0.3378, 0, 0.1677]], "relaxed_in": "r²SCAN", "starting_structure": "a calculated one from the Alexandria database"}, "ground_state": {"method": "r²SCAN", "program": "dft", "energy_above_hull_meV_per_atom": 15, "magnetic_order": "none"}, "notes_on_the_results": {"notes": ["The plasma frequency is 3.37 eV along b, 3.02 at 15° from the normal to the ab plane and 2.48 at 15° from a, with a root mean square of 2.98. On their own k-mesh, these sums have 0.18 states per eV and atom at the Fermi level.", "The resistivity times λ is 29.3 × 10⁻¹⁶ Ω m² along b, 35.2 at 19° from the normal to the ab plane and 51.6 at 19° from a, with a harmonic mean of 36.6."]}, "run_times": {"this_property": ["r²SCAN single point with band energies, 3 runs (12 atoms, 200 k-points): from 11 s (bands at 86 k-points) to 24 s (bands at 320 k-points) on 16 vCPUs (AMD EPYC), summing to 52 s.", "BoltzTraP2, band interpolation and Boltzmann transport, 2 runs (12 atoms, 2 bands): 2 s (239 irreducible k-points) and 3 s (86 irreducible k-points) on 4 vCPUs (AMD EPYC).", "Together these used 14 vCPU-minutes."]}}